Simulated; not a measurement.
{"formula": "ZrCu4Ga", "space_group": "F-43m", "property": "plasma frequency and Fermi velocity", "method": {"name": "r²SCAN", "program": "The DFT code and BoltzTraP2 26.3.1", "known_error": "In our tests on 28 metals, its plasma frequencies missed the measured ones by 13% in the median and were mostly too high, most of all in the magnets Fe and FeSn, at 1.7 and 2.6 times the measured."}, "notes": ["BoltzTraP2 interpolated the bands from 220 irreducible k-points. The sums over the Fermi surface are at 300 K, without spin–orbit coupling. The plasma frequency is Drude's, unscreened. All electrons are taken to have one mean free path λ, which isn't calculated. Correlations that make electrons heavier are left out."], "values": {"plasma_frequency_eV": 3.98, "rms_fermi_velocity_1e5_m_per_s": 3.84, "resistivity_times_mean_free_path_1e-16_ohm_m2": 12.6}, "structure": {"cell": {"a": 6.908}, "sites": [["Zr", "4a", 0, 0, 0], ["Cu", "16e", 0.625, 0.625, 0.625], ["Ga", "4c", 0.25, 0.25, 0.25]], "relaxed_in": "r²SCAN", "starting_structure": "a calculated one from the Alexandria database"}, "ground_state": {"method": "r²SCAN", "program": "dft", "energy_above_hull_meV_per_atom": 112, "magnetic_order": "none"}, "notes_on_the_results": {"notes": ["On their own k-mesh, these sums have 0.57 states per eV and atom at the Fermi level."]}, "run_times": {"this_property": ["r²SCAN single point with band energies, 5 runs (6 atoms, 8×8×8 k-mesh): from 12 s (bands at 45 k-points) to 26 s (bands at 320 k-points) on 4 vCPUs, summing to 95 s.", "BoltzTraP2, band interpolation and Boltzmann transport, 3 runs (6 atoms, 3 bands): from 4 s (45 irreducible k-points) to 4 s (220 irreducible k-points) on 4 vCPUs (Intel Xeon), summing to 12 s.", "Together these used 7.1 vCPU-minutes."]}}